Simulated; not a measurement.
{"formula": "C12H14N4NiO6", "space_group": "P-1", "property": "refractive index and optical absorption", "method": {"name": "r²SCAN+rVV10 by independent particles, moved to HSE06's gap, without excitons, local fields, phonons or spin–orbit coupling", "program": "dft", "known_error": "We have no test on magnets, and in our tests on 54 other crystals with direct gaps over 1.2 eV, it missed the refractive index measured below the gap by 3% on average."}, "notes": ["In a magnet one shift for all transitions is crude, and those within an ion's own shell, which colour many such crystals, are missing.", "The onsets share the error of HSE06's gap. In our tests on 44 magnetic insulators of 3d metals, HSE06 missed the measured gap, mostly an edge of absorption, by 0.7 eV on average, and was usually too wide.", "Coordinates of k are in the reciprocal axes of the conventional cell.", "The remaining notes are on the crystal's structure and ground state.", "Without a U, the gap in r²SCAN+rVV10 of a compound with moments on an open d shell can be several times too narrow.", "r²SCAN+rVV10 can choose the wrong magnetic order, or give one to a crystal that really has none."], "caution": "The crystal's structure or ground state is in some doubt; see the notes after the results.", "values": {"refractive_index_at_long_wavelengths": 1.72, "electronic_permittivity": 2.97, "refractive_index_at_589_nm": 1.76, "refractive_index_at_589_nm_by_polarisation": {"at 51° from a": 1.49, "at 19° from c": 1.85, "at 41° from a": 1.91}, "birefringence_at_long_wavelengths": 0.383, "birefringence_at_589_nm": 0.421, "abbe_number": 27, "onset_of_direct_absorption_at_1_per_μm_eV": 3.97, "onset_above_band_gap_eV": 0.54, "onset_of_direct_absorption_at_10_per_μm_eV": 5.24, "direct_absorption_at_589_nm_per_μm": 0, "efficiency_of_an_ideal_solar_cell_0.5_μm_thick_by_direct_absorption_percent": 0.2}, "structure": {"cell": {"a": 5.043, "b": 6.29, "c": 11.991, "alpha": 105.03, "beta": 90.41, "gamma": 112.72}, "sites": [["Ni", "1a", 0, 0, 0], ["C", "2i", 0.0083, 0.1121, 0.786], ["C", "2i", 0.0504, 0.1119, 0.6718], ["C", "2i", 0.1485, 0.7532, 0.1408], ["C", "2i", 0.2203, 0.8446, 0.771], ["C", "2i", 0.2596, 0.8441, 0.6556], ["C", "2i", 0.393, 0.6897, 0.5836], ["O", "2i", 0.1744, 0.776, 0.0384], ["O", "2i", 0.2473, 0.6366, 0.1849], ["O", "2i", 0.3859, 0.2869, 0.0709], ["N", "2i", 0.0968, 0.9781, 0.835], ["N", "2i", 0.1748, 0.9791, 0.6066], ["H", "2i", 0.0252, 0.7827, 0.3685], ["H", "2i", 0.2936, 0.7394, 0.8121], ["H", "2i", 0.2248, 0.5255, 0.5269], ["H", "2i", 0.3634, 0.44, 0.104], ["H", "2i", 0.5335, 0.784, 0.5277], ["H", "2i", 0.4854, 0.365, 0.3621], ["H", "2i", 0.5528, 0.3036, 0.027]], "relaxed_in": "r²SCAN+rVV10", "starting_structure": "a measured one from the Crystallography Open Database"}, "ground_state": {"method": "r²SCAN+rVV10", "program": "dft", "energy_above_hull_meV_per_atom": 168, "magnetic_order": "ferromagnetic", "kind_of_order_is_decided_in_this_method": false}, "notes_on_the_results": {"notes": ["Every transition is moved up by 1.58 eV, which makes the least direct gap 3.50 eV, as in HSE06. The band gap in HSE06 is 3.43 eV, and without phonons nothing is absorbed between the two.", "The transition across r²SCAN+rVV10's least direct gap, at the zone-boundary point k = (0.5, −0.5, 0), is weak: its Kane energy 2|p|²/m is 0.01 eV, as a mean over polarisations. The first transition at that point whose mean Kane energy is 1 eV or more lies 1.83 eV higher.", "Direct absorption that is under 1 per μm, but can still matter in a thick piece, begins at the least direct gap of 3.50 eV.", "Some polarisation reaches 1 per μm at 3.90 eV, and each has done so by 4.71 eV. But they don't all reach it at once until 4.89 eV.", "Up to 10 eV, the mean ε₂, smoothed by 0.1 eV, has peaks of 0.40 at 4.4 eV, 4.1 at 5.7 eV, 2.8 at 6.6 eV and 1.9 at 8.4 eV.", "The remaining notes are on the crystal's structure and ground state.", "Its volume ends 8% smaller than in the measured structure from which it began. The calculation leaves out thermal and zero-point expansion.", "The magnetic order is undecided, since the lowest states are too close to rank with confidence."]}, "run_times": {"this_property": ["HSE06 single point with band energies (37 atoms, 24 k-points, bands at 5 k-points, spin-polarised): 35 s on 16 vCPUs (AMD EPYC).", "r²SCAN+rVV10 single point with independent-particle optics (37 atoms, 144 k-points, 72-point k-mesh for the optics, 159 bands, k·p interpolation between the k-points, spin-polarised): 71 s on 16 vCPUs (AMD EPYC).", "r²SCAN+rVV10 single point with independent-particle optics (37 atoms, 144 k-points, 1 k-point for the optics, 53 empty bands, spin-polarised): 95 s on 16 vCPUs (AMD EPYC).", "Together these used 54 vCPU-minutes."]}}